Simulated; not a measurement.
{"formula": "BaLa2Zn6", "space_group": "P6/mmm", "property": "Bader charges", "method": {"name": "r²SCAN, with Bader's analysis of the density", "program": "our DFT code", "known_error": "In our tests on over 100 crystals, our DFT code's and VASP's mean charges of an element differed by 0.01 e in the median, and by about 0.3 e at most, in perchlorates, where our DFT code's match a calculation with all the electrons."}, "notes": ["A Bader charge is not an oxidation state: in a salt it's usually smaller, and in an alloy it also counts how the atoms share the space.", "Our own script averages the atoms' charges, and gives any maximum of the density on a bond between two like atoms of a non-metal or metalloid to those atoms.", "Electrons between the atoms, as in an electride, count as an atom's unless the density has a maximum there."], "values": {"mean_charges_e": {"Ba": 1.11, "La": 1.37, "Zn": -0.64}, "mean_basin_volumes_Å3": {"Ba": 26.5, "La": 24.7, "Zn": 23.6}}, "structure": {"cell": {"a": 8.069, "c": 3.857}, "sites": [["Ba", "1a", 0, 0, 0], ["La", "2c", "1/3", "2/3", 0], ["Zn", "6k", 0.3407, 0, 0.5]], "relaxed_in": "r²SCAN", "starting_structure": "a calculated one from the Alexandria database"}, "ground_state": {"method": "r²SCAN", "program": "our DFT code", "energy_above_hull_meV_per_atom": 62, "magnetic_order": "none"}, "run_times": {"this_property": ["Our DFT code, r²SCAN single point with Bader charges (9 atoms, 468 k-points): 27 s on 4 vCPUs (AMD EPYC)."]}}